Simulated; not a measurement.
{"formula": "Ba6SrZr(BO3)6", "space_group": "R-3", "property": "point defect", "of": {"defect": "Sr vacancy"}, "method": {"name": "r²SCAN supercell at one k-point, searched from several starting structures in PBEsol, corrected for its size, and set against HSE06's band edges", "program": "VASP 6.6.1, with our DFT code for the band edges and the permittivity, and pydefect 0.10.1 for the correction", "known_error": "This sort of defect wasn't checked systematically, but donors' levels deeper than 0.1 eV were 0.4 eV from measured ones on average, and anion vacancies' 0.6 eV, and localised holes were up to 0.8 eV too deep; formation energies were 0.5 eV off for Schottky and Frenkel pairs, nearly all in halides, and a like calculation of neutral oxygen vacancies was 0.8 eV off."}, "notes": ["Charges from +4 to −2 were calculated, in a supercell of 64 atoms whose images lie 9.9 Å apart. There, at one mean-value k-point, away from Γ, VASP relaxed 33 defect structures with PBEsol, and then, with r²SCAN, the best at each charge that the defect held. A relaxation stops, often at its first step in the second functional, once it is predicted to gain under 4 meV more in the first or 8 meV in the second, and that gain is counted. One that runs out of steps may have up to 50 meV left. The size correction (after Kumagai and Oba) uses a static permittivity of 11.6 to 12.1 by axis.", "The remaining notes are on the crystal's structure and ground state.", "The gap in r²SCAN is typically 20 to 30% too narrow, by our tests."], "caution": "Some of these results are doubtful; see the notes after them.", "values": {"host_band_gap_eV": 5.88, "stable_charges": [0, -1, -2], "further_charges_may_be_stable": true, "transition_levels": [{"charges": "0/-1", "above_valence_band_eV": null, "below_conduction_band_eV": null}, {"charges": "-1/-2", "above_valence_band_eV": 1.76, "below_conduction_band_eV": 4.11, "kind": "hole localised at the defect"}], "formation_energy_with_fermi_level_at_valence_band_top_eV": {"0": 4.84, "-1": 5.27, "-2": 7.03}, "formation_energy_with_fermi_level_in_mid_gap_eV": 1.16, "growth_for_these_energies": {"favours_the_defect": "most", "chemical_potentials_from_elements_at_0_K_eV": {"Sr": -5.93}, "in_equilibrium_with": ["O₂ gas at 1000 K and 1 bar", "solid Ba₇Zr(BO₃)₆ (structure by analogy)", "solid BaZr(BO₃)₂ from the Materials Project", "solid BaB₂O₄ from the Materials Project"]}, "opposite_growth": {"chemical_potentials_from_elements_at_0_K_eV": {"Sr": -1.98}, "in_equilibrium_with": ["solid ZrB₂ from the Materials Project", "solid BaZrO₃ from the Materials Project", "solid Ba₂Sr(BO₃)₂ from OQMD"], "adds_to_formation_energy_eV": 3.95}, "unpaired_electrons": {"0": 0, "-1": 1, "-2": 0}, "capture_of_a_carrier": {"charge_before": -1, "captures": "electron", "zero_phonon_line_eV": 4.11, "relaxation_energy_eV": 1.19, "mean_phonon_energy_meV": 83, "huang_rhys_factor": 14.3, "classical_barrier_to_nonradiative_capture_eV": 1.8, "emission_peak_if_radiative_eV": 2.92, "emission_width_at_300_K_eV": 0.77}}, "structure": {"cell": {"a": 12.982, "c": 9.627}, "sites": [["Ba", "18f", 0.0371, 0.4678, 0.3092], ["Sr", "3a", 0, 0, 0], ["Zr", "3b", 0, 0, 0.5], ["B", "18f", 0.0596, 0.1925, 0.2433], ["O", "18f", 0.0092, 0.2575, 0.1995], ["O", "18f", 0.0377, 0.8692, 0.1605], ["O", "18f", 0.0423, 0.1517, 0.3822]], "relaxed_in": "r²SCAN", "starting_structure": "a calculated one from the Materials Cloud three-dimensional crystals database, as copied in the data set Massive Atomic Diversity"}, "ground_state": {"method": "r²SCAN", "program": "our DFT code", "energy_above_hull_meV_per_atom": 0, "magnetic_order": "none"}, "notes_on_the_results": {"notes": ["Aligned by the mean electrostatic potential, HSE06's valence-band top lies 0.82 eV below r²SCAN's, and its conduction-band bottom 0.39 eV above r²SCAN's, whose gap is 4.66 eV with the supercell's settings. Unless it is said below, a deep level stays put while those edges move, so its depth changes by that edge's shift.", "The level (0/−1) isn't settled, since if the localised hole comes out too deep, it comes out too near the valence band. The crossing (0/−2) doesn't depend on that, and lies 1.10 eV above the valence-band top. At the level (−1/−2) the hole is localised on a single O (one with 1 B and 2 Ba neighbours). Its energy is taken from the orbital that it empties, in the distorted cell with that orbital filled, since r²SCAN would spread it out, and moves with the valence-band top from r²SCAN to HSE06.", "At a charge of −2, its 6 nearest O (at first 2.52 Å away) move about 0.25 Å outwards. At a charge of 0, one O atom nearby moves 2.3 Å, and then has 1 B at 1.47 Å and 1 O at 1.47 Å. At a charge of −1 the defect has the localised hole. 68% of its orbital is on one O, with 21% on another O nearby. The first O's bond to B, of 1.35 Å, lengthens by 0.02 Å, and its 2 bonds to Ba, of 2.52 to 2.59 Å, lengthen by between 0.20 and 0.27 Å. The O moves 0.32 Å relative to those neighbours.", "At a charge of −1 the defect can capture an electron from the conduction-band bottom, which frees 4.11 eV. The atoms then move, by 2.9 amu^½ Å in mass-weighted distance, and give 1.19 eV to phonons, so the emission peaks at 2.92 eV. Of that relaxation, 0.37 eV is the correction for the cell's size, mostly for the ions' polarisation beyond it. The motion and its forces are only those within the cell. By the forces that set off that motion, the phonons' mean energy is 83 meV, and so the Huang–Rhys factor is 14. That makes the band 0.74 eV wide at half its height in the cold, and 0.77 eV at 300 K. The two states' parabolas cross 1.8 eV up, which is the classical barrier to capture without light. Any error in HSE06's gap passes into these energies. Stiff modes rule the phonons' mean energy, so the Huang–Rhys factor is a lower bound. The electron is taken from its band's edge, though by this method it first traps itself in this crystal, by 1.08 eV, which would lower the zero-phonon line by as much. In our tests in GaN, this method's emission peaks were 0.15 to 0.9 eV too low.", "At a charge of +2, +1 and 0 at least one starting structure didn't settle, or rearranged the whole cell, and is left out. At a charge of 0 or above, the vacancy's holes can bond the anions around it in many ways. So further starting structures brought those anions together, or moved one towards the empty site. The most promising new structures, if any, were also relaxed in r²SCAN, and count where it finds them clearly lower. A still lower one isn't ruled out. At a charge of +1, r²SCAN's own state would be stable. It is left out, since this method can't put a further hole's energy on the same footing as the trapped first one's, so the defect may well turn positive.", "These further numbers aren't settled. States at a charge of +3, +2 and +1 aren't counted, since this method can't put a further, loosely held hole on the same footing as the trapped first one. If they are counted, then by r²SCAN's own states, at +4, +3, +2, +1, 0, −1 and −2, without the trapped one, (+3/+2) lies 0.49 eV above the valence-band top, (+2/+1) lies 0.65 eV above the valence-band top and (+1/0) lies 0.90 eV above the valence-band top.", "By this method a hole also traps itself in the perfect crystal, by 0.92 eV, so no more than the rest of its depth binds it to the defect.", "These numbers aren't settled, and are only for information. Counted from the valence-band top, the runs put the level (0/−1) at 0.43 eV.", "O₂ is taken as no richer than at 1000 K and 1 bar, and all else is at 0 K. With the Fermi level less than 2.36 eV below the conduction-band bottom its energy is below zero, so it would form until it had pushed the Fermi level back.", "Only the nearest neighbours are listed, so longer bonds may be left out. HSE06 often makes so wide a gap too narrow, by a few tenths of an eV or, in the widest, by over 2 eV, so levels may lie further from one edge or both than is given, and one just inside the true gap may be missed. The edges' error also passes into the formation energies of charged states, and of those with a shallow or localised carrier."]}, "run_times": {"this_property": ["Our DFT code, r²SCAN single point (32 atoms, 3×3×3 k-mesh): 8 s on 4 vCPUs (AMD EPYC).", "Our DFT code, HSE06 single point with band energies (32 atoms, 3×3×3 k-mesh, bands at 2 k-points): 2.4 min on 16 vCPUs (AMD EPYC).", "Our DFT code, r²SCAN single point with band energies (32 atoms, 54 k-points, bands at 4 k-points): 21 s on 4 vCPUs (Intel Xeon 6975P-C).", "Our DFT code, r²SCAN DFPT Γ-point phonons, permittivity and Born charges with their ground state (32 atoms, 3×3×3 k-mesh, further k-points of its own for the field's response): 65 s on 16 vCPUs (AMD EPYC).", "pydefect, finite-size charge corrections, 38 runs: 2 to 4 s each on 4 vCPUs, summing to 98 s.", "Its runs, timed or not, include those on the perfect crystal, and any on an element, but not those behind its hull of competing phases."]}}